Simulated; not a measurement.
{"formula": "SrAl2S4", "space_group": "Cccm", "property": "lattice thermal conductivity", "of": {"temperature_K": 300}, "method": {"name": "the phonons' Boltzmann equation with three-phonon, four-phonon and isotope scattering, and wave-like tunnelling between branches, on forces from r²SCAN", "program": "The DFT code, phono3py 4.13 and FourPhonon 1.3, with our own scripts for the force constants", "known_error": "In our test of r²SCAN near 300 K on 44 crystals that are bonded in three dimensions, it lay typically 13% above single crystals' measured values and 50% above polycrystals', and one in ten was off by a factor of 2."}, "notes": ["The crystal is taken as perfectly ordered, and any mixing of its elements on one kind of site, as in a solid solution, would usually lower the conductivity, and greatly if their masses differ widely.", "The conductivity is a mean over directions, for the perfect lattice as it is at 0 K, whether or not that survives to this temperature.", "The force constants were fitted to the forces in 100 randomly displaced supercells, with Born charges found by perturbation theory with r²SCAN.", "The strongest bonds set the cubic forces' share, which says little of a loosely held atom.", "The carriers' medians are weighted by the heat that each mode carries, and that of the free path needn't be the product of the other two. These medians follow whichever modes still carry the heat, so more scattering can raise them.", "The carriers' speed along a direction is only its part that way, and the figures that name no direction are of the mean.", "Branches are counted from the lowest at each wavevector.", "The phonons' mesh has 550 wavevectors, and a listed mode's share of the heat is that of all its equivalent wavevectors together. The modes nearest Γ also stand for the longer waves that the mesh misses, so their shares, and those of the lowest frequencies, depend on the mesh.", "Tunnelling between branches is in the conductivity, and is left out of the shares of the heat and of the medians.", "The grains' walls are taken to scatter every phonon. The values by axis within one grain have the bulk crystal's tunnelling.", "An element's sites are numbered in the order in which the structure lists them.", "Wavevectors q are in the reciprocal axes of the conventional cell.", "The remaining notes are on the crystal's structure and ground state.", "A real form can lie above another if it is made at high pressure or temperature. DFT can also misrank two forms, as r²SCAN puts rutile above anatase, and hcp Co above bcc.", "The gap in r²SCAN is typically 20 to 30% too narrow, by our tests."], "caution": "The crystal's structure or ground state is in some doubt; see the notes after the results.", "values": {"conductivity_W_per_m_K": 4.3, "conductivity_by_axis_W_per_m_K": {"a": 8.2, "b": 2.4, "c": 2.3}, "isotopically_pure_conductivity_W_per_m_K": 4.3, "conductivity_in_100_nm_grains_W_per_m_K": 3.2, "conductivity_by_axis_within_one_100_nm_grain_W_per_m_K": {"a": 6.4, "b": 1.8, "c": 1.6}, "frequency_below_which_heat_is_carried_in_100_nm_grains_cm-1": {"50%": 115, "90%": 276}, "percent_of_heat_by_the_lowest_three_branches_in_100_nm_grains": 31, "lattice_thermal_diffusivity_mm2_per_s": 2.8, "isochoric_heat_capacity_MJ_per_m3_K": 1.51, "heat_carriers": {"median_free_path_nm": 15, "median_speed_km_per_s": 2.9, "median_lifetime_ps": 5.1, "percent_of_heat_capacity_that_carries_half_the_heat": 2.9}, "heat_carriers_along_the_best_direction": {"median_speed_km_per_s": 3.0, "median_lifetime_ps": 4.3, "percent_of_heat_capacity_that_carries_half_the_heat": 2.8}, "heat_carriers_along_the_worst_direction": {"median_speed_km_per_s": 2.1, "median_lifetime_ps": 9.5, "percent_of_heat_capacity_that_carries_half_the_heat": 0.37}, "frequency_below_which_heat_is_carried_cm-1": {"50%": 85, "90%": 266}, "percent_of_heat_by_frequency_cm-1": {"0 to 50": 35, "50 to 100": 19, "100 to 150": 14, "150 to 200": 13, "200 to 250": 6, "250 to 300": 7, "300 to 350": 1, "over 350": 5}, "percent_of_heat_by_branch": {"1": 13, "2": 16, "3": 15, "4": 3, "5": 4, "6": 2, "7 to 42": 48}, "modes_that_carry_the_most_heat": [{"branch": 3, "at": "q = (1/11, 0, 0)", "equivalent_wavevectors": 2, "frequency_cm-1": 34, "speed_km_per_s": 6.3, "lifetime_ps": 71, "percent_of_heat": 4.6}, {"branch": 1, "at": "q = (1/11, 0, 0)", "equivalent_wavevectors": 2, "frequency_cm-1": 15, "speed_km_per_s": 2.9, "lifetime_ps": 170, "percent_of_heat": 2.3}, {"branch": 3, "at": "q = (1/11, 0, 1/5)", "equivalent_wavevectors": 4, "frequency_cm-1": 42, "speed_km_per_s": 5.1, "lifetime_ps": 25, "percent_of_heat": 2.2}, {"branch": 2, "at": "q = (0, 0, 1/5)", "equivalent_wavevectors": 2, "frequency_cm-1": 19, "speed_km_per_s": 2.9, "lifetime_ps": 100, "percent_of_heat": 1.9}, {"branch": 2, "at": "q = (1/11, 0, 1/5)", "equivalent_wavevectors": 4, "frequency_cm-1": 28, "speed_km_per_s": 3.2, "lifetime_ps": 39, "percent_of_heat": 1.4}, {"branch": 2, "at": "q = (1/11, 1/5, 0)", "equivalent_wavevectors": 4, "frequency_cm-1": 27, "speed_km_per_s": 3.2, "lifetime_ps": 39, "percent_of_heat": 1.4}, {"branch": 3, "at": "q = (1/11, 1/5, 0)", "equivalent_wavevectors": 4, "frequency_cm-1": 44, "speed_km_per_s": 5.3, "lifetime_ps": 14, "percent_of_heat": 1.4}, {"branch": 3, "at": "q = (0, 0, 1/5)", "equivalent_wavevectors": 2, "frequency_cm-1": 30, "speed_km_per_s": 4.7, "lifetime_ps": 27, "percent_of_heat": 1.3}], "heat_capacity_weighted_anharmonic_linewidth_percent_of_frequency": 1.5, "cubic_forces_at_classical_thermal_displacements_percent_of_harmonic": 16, "four_phonon_percent_of_heat_carrying_phonons_scattering": 9, "tunnelling_percent_of_conductivity": 4}, "structure": {"cell": {"a": 5.936, "b": 10.555, "c": 10.584}, "sites": [["Sr", "4a", 0, 0, 0.25], ["Al", "8l", 0.001, 0.2606, 0], ["S", "8k", 0.25, 0.25, 0.1614], ["S", "8l", 0.2337, 0.911, 0]], "relaxed_in": "r²SCAN", "starting_structure": "a calculated one from the Materials Project"}, "ground_state": {"method": "r²SCAN", "program": "dft", "energy_above_hull_meV_per_atom": 9, "magnetic_order": "none"}, "notes_on_the_results": {"notes": ["The conductivity would be 10% higher without four-phonon scattering, and 1% lower in the relaxation-time approximation.", "Our own correction for the longest sound waves, which phono3py's mesh samples poorly, gives 9% of the conductivity.", "Tunnelling isn't calculated again for the mean values without four-phonon scattering, with one isotope of each element and in grains, but is held at 0.17 W/(m K).", "By the fitted force constants, the lowest optical mode at Γ is 60 cm⁻¹, moving the atoms mostly along a, with 92% of its kinetic energy on Sr; and the lowest mode of the waves that double the cell, at q = (0, 0, 1/2), is 41 cm⁻¹, moving the atoms mostly along b, with 48% of its kinetic energy on S (24% on S1 and 24% on S2), 33% on Sr and 19% on Al.", "A separate calculation of its harmonic spectrum, by frozen waves, found no imaginary mode at its own wavevectors.", "The remaining notes are on the crystal's structure and ground state.", "The crystal lies 9 meV per atom above another structure of this formula, one from the Materials Project in space group Fddd."]}, "run_times": {"this_property": ["Drawing of randomly displaced supercells: 1 s on 4 vCPUs (Intel Xeon).", "r²SCAN single point, 40 runs: from 4 s (42 atoms, 2×2×2 k-mesh) to 25 s (70 atoms, 6 k-points) on 16 vCPUs, summing to 7.0 min.", "r²SCAN single point, 54 runs: from 11 s (42 atoms, 2×2×2 k-mesh) to 2.0 min (70 atoms, 6 k-points) on 4 vCPUs, summing to 36 min.", "r²SCAN single point, 10 runs (70 atoms, 2×2×2 k-mesh): 3 s each on one H100 GPU, summing to 28 s.", "r²SCAN DFPT permittivity and Born charges with their ground state (14 atoms, 32 k-points, further k-points of its own for the field's response): 25 s on 4 vCPUs (Intel Xeon 6975P-C).", "phono3py and FourPhonon, phonon Boltzmann transport with three-phonon scattering and randomly sampled four-phonon processes, after a fit of force constants to given forces (14 atoms, 550 three-phonon q-points): 5.2 min on 16 vCPUs (AMD EPYC).", "Together these used 5.7 vCPU-hours and 28 s of an H100."]}}